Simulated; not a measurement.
{"formula": "CsEuW2O8", "space_group": "C2/c", "property": "relaxed structure and formation energy", "method": {"name": "r²SCAN", "program": "dft", "known_error": "On oxides and halides in our tests, it missed measured formation enthalpies by 0.07 eV per atom and volumes by 1% on average. Its competing phases and elements may have used any of our builds. Put on one zero, their energies agreed within 0.13 meV per atom in nine of ten, but about one magnetic run in fifty ended in another state."}, "notes": ["The values with spin–orbit coupling rest on a further run, with no atom moved and the spins started along c. All the others leave it out.", "The hull is built from a list of measured and predicted phases of these elements, in the same method. Most of those were relaxed by a learned potential and then loosely by DFT, which in a few left the potential's cell as it was.", "In our tests the cohesive energies of 22 transition metals missed by 0.4 eV per atom on average, and a compound carries its elements' errors in proportion.", "A label such as O1 counts that element's sites, in the structure's order.", "The formation energy is relative to bcc Cs, distorted bcc Eu (antiferromagnetic in r²SCAN), bcc W and O₂ molecules.", "The relaxed crystal is itself among the listed phases, one from the Materials Project.", "r²SCAN puts Eu's filled 4f levels too high, which narrows the gap of a compound of divalent Eu or closes it, and its volume can be 5% too small. It also binds trivalent Eu too weakly, by about 0.6 eV for each Eu atom beyond its usual error, in our test against measurement.", "Its gap is called direct or indirect in the zone of the magnetic cell, which is twice as large as the crystal's primitive cell and folds its bands.", "Beside the open 4f shell of trivalent Ce, Eu or Yb, the gap in r²SCAN usually opens at the 4f levels, and was 4 to 8 times too narrow in our tests on five oxides.", "r²SCAN can choose the wrong magnetic order, or give one to a crystal that really has none."], "caution": "Some of these results are doubtful; see the notes after them.", "structure": {"cell": {"a": 10.793, "b": 10.719, "c": 7.663, "beta": 130.19}, "sites": [["Cs", "4e", 0, 0.196, 0.25], ["Eu", "4e", 0, 0.7721, 0.25], ["W", "8f", 0.1916, 0.4974, 0.7272], ["O", "8f", 0.024, 0.3946, 0.9717], ["O", "8f", 0.1355, 0.0773, 0.7029], ["O", "8f", 0.1847, 0.4338, 0.4313], ["O", "8f", 0.2292, 0.1558, 0.1367]], "relaxed_in": "r²SCAN", "before_relaxation": {"source": "a calculated one from the Materials Project", "space_group": "C2/c", "cell": {"a": 10.871, "b": 10.767, "c": 7.626, "beta": 130.25}, "sites": [["Cs", "4e", 0, 0.1978, 0.25], ["Eu", "4e", 0, 0.7726, 0.25], ["W", "8f", 0.1927, 0.4961, 0.7254], ["O", "8f", 0.0218, 0.3947, 0.9691], ["O", "8f", 0.1355, 0.079, 0.7009], ["O", "8f", 0.1848, 0.4358, 0.4329], ["O", "8f", 0.2258, 0.1557, 0.1359]]}}, "values": {"formation_energy_eV_per_atom": -2.603, "energy_above_hull_meV_per_atom": 0, "cohesive_energy_eV_per_atom": 6.06, "band_gap_eV": 0.48, "gap_is_direct": true, "least_direct_gap_eV": 0.48, "density_g_per_cm3": 7.66, "volume_Å3_per_atom": 14.11, "magnetic_order": "antiferromagnetic", "kind_of_order_is_decided_in_this_method": true, "net_moment_μB_per_formula_unit": 0.0, "formation_energy_with_spin_orbit_eV_per_atom": -2.599, "band_gap_with_spin_orbit_eV": 0.5, "dimensions_of_bonding": 3, "is_polar": false, "nearest_neighbours_Å": {"W–O": 1.77, "Eu–O": 2.36, "Cs–O": 2.96}, "neighbours": {"Cs": "12 O at 2.96 to 3.40 Å [2 more O at 3.93 Å]", "Eu": "8 O (4 at 2.36, 2 at 2.46 and 2 at 2.75 Å)", "W": "6 O at 1.77 to 2.32 Å [WO₆ octahedron, uneven bonds, angles 73 to 104°]", "O1": "2 W at 1.97 and 2.09 Å (107° apart), 1 Eu at 2.36 Å and 1 Cs at 3.14 Å", "O2": "1 W at 1.79 Å, 1 Eu at 2.36 Å and 2 Cs at 3.04 and 3.40 Å", "O3": "2 W at 1.77 and 2.32 Å (138° apart) and 2 Cs at 2.96 and 2.97 Å", "O4": "1 W at 1.83 Å, 2 Eu at 2.46 and 2.75 Å and 1 Cs at 3.14 Å"}, "shortest_distances_of_other_pairs_Å": {"W–W": 3.26, "Eu–W": 3.62, "Cs–W": 3.8, "Cs–Eu": 3.85}, "lowest_mixture_of_other_formulas": [{"formula": "Cs6W11O36", "space_group": "R-3c", "share_of_atoms": 0.552, "formation_energy_eV_per_atom": -2.405}, {"formula": "Eu2WO6", "space_group": "P2/c", "share_of_atoms": 0.375, "formation_energy_eV_per_atom": -2.924, "structure_is_by_analogy": true}, {"formula": "Cs2WO4", "space_group": "Pnma", "share_of_atoms": 0.073, "formation_energy_eV_per_atom": -2.377, "structure_is_from": "the Materials Project"}], "energy_above_that_mixture_meV_per_atom": -5}, "notes_on_the_results": {"notes": ["DFT reaches this structure both by itself and after a learned potential has taken the relaxation's first steps. No distortion of lower symmetry was looked for, except any that an order of spins or orbitals brings, so the crystal may be unstable against one.", "Through its 8 O, Eu shares edges with 2 Eu and 2 W, and corners with 6 W. Through its 6 O, W shares edges with 1 Eu and 1 W, and corners with 3 Eu and 2 W (W–O–W 138°). That count leaves out Cs.", "Learned potentials relaxed some other structures of this formula and put them higher, and DFT didn't calculate them, so one may still be lower. The nearest is in space group P-3m1, and is estimated to lie about 55 meV per atom higher.", "Its Eu has a moment of about 6 μB, which marks it as trivalent, or nearly so. The real trivalent ion has no moment in its ground state, since its orbital moment, which is left out here, cancels its spin. r²SCAN also puts its one empty majority-spin 4f level at or just above the Fermi level, which closes any real gap or makes it far too narrow."]}, "run_times": {"relaxation_and_ground_state": ["The learned potential PET-OMat, first guess at the structure, which DFT may not use (24 atoms): 12 s on 4 vCPUs (AMD EPYC).", "r²SCAN single point, 2 runs (24 atoms, 3×3×3 k-mesh, spin-polarised): 33 to 35 s each on 4 vCPUs (Intel Xeon).", "r²SCAN single point, 16 runs (spin-polarised): from 8 s (24 atoms, 48 k-points, light settings) to 1.9 min (48 atoms, 64 k-points) on 16 vCPUs, summing to 11 min.", "r²SCAN relaxation, 5 runs (spin-polarised): from 24 s (24 atoms, 3×3×3 k-mesh, 5 steps) to 68 s (24 atoms, 128 k-points, 6 steps) on 16 vCPUs, summing to 4.2 min.", "r²SCAN relaxation (48 atoms, 32 k-points, spin-polarised, 2 steps): 7.1 min on 32 vCPUs (AMD EPYC).", "r²SCAN single point, 2 runs (48 atoms, 72 k-points, spin-polarised): 15 to 16 min each on 32 vCPUs (Intel Xeon).", "r²SCAN single point with band energies, 3 runs (48 atoms, spin-polarised): from 67 s (24 k-points, bands at 14 k-points) to 5.0 min (64 k-points, bands at 130 k-points) on 16 vCPUs (Intel Xeon), summing to 8.7 min.", "r²SCAN+SOC single point with band energies (48 atoms, 24 k-points, bands at 14 k-points): 5.4 min on 16 vCPUs (Intel Xeon).", "Together these used 28 vCPU-hours."]}}